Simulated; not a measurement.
{"formula": "Sc4Au3Ge", "space_group": "R-3m", "property": "Bader charges", "method": {"name": "r²SCAN, with Bader's analysis of the density", "program": "our DFT code", "known_error": "In our tests on over 100 crystals, our DFT code's and VASP's mean charges of an element differed by 0.01 e in the median, and by about 0.3 e at most, in perchlorates, where our DFT code's match a calculation with all the electrons."}, "notes": ["Sites are numbered by element in the order of the structure's list, and are given only where an element's atoms differ by 0.05 e or more.", "A Bader charge is not an oxidation state: in a salt it's usually smaller, and in an alloy it also counts how the atoms share the space.", "Our own script averages the atoms' charges, and gives any maximum of the density on a bond between two like atoms of a non-metal or metalloid to those atoms.", "Electrons between the atoms, as in an electride, count as an atom's unless the density has a maximum there.", "The values leave out spin–orbit coupling."], "structure": {"cell": {"a": 4.752, "c": 23.733}, "sites": [["Sc", "6c", 0, 0, 0.1261], ["Sc", "6c", 0, 0, 0.3773], ["Au", "3a", 0, 0, 0], ["Au", "6c", 0, 0, 0.2595], ["Ge", "3b", 0, 0, 0.5]], "relaxed_in": "r²SCAN", "starting_structure": "a calculated one from the Alexandria database"}, "values": {"mean_charges_e": {"Sc": 1.61, "Au": -1.58, "Ge": -1.71}, "charges_of_unlike_sites_e": {"Sc1": 1.57, "Sc2": 1.65, "Au1": -1.54, "Au2": -1.6}, "mean_basin_volumes_Å3": {"Sc": 11.3, "Au": 27.2, "Ge": 28.2}}, "ground_state": {"method": "r²SCAN", "program": "our DFT code", "energy_above_hull_meV_per_atom": 57, "magnetic_order": "none"}, "run_times": {"this_property": ["Our DFT code, r²SCAN single point with Bader charges (8 atoms, 784 k-points): 23 s on 4 vCPUs (AMD EPYC)."]}}